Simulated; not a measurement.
{"material": "amorphous SiO₂/largely crystalline HfO₂ with an oxide layer of 75% Gd and 25% Zr", "family": "dipole layers between amorphous silica and largely crystalline hafnia", "design": {"dopant": "Zr", "codopant": "Gd", "share": 75}, "added_cations_1e14_per_cm2": {"Gd": 5.44, "Zr": 1.81}, "method": "Learned potentials made this structure. NEP89 quenched the two films, and PET-MAD relaxed them, and then, with every mass set to 25 u, melted the middle of the stack at 5000 K, held it at 3200 K for 4.5 ps, cooled it to 1400 K in 9 ps and then to 100 K, and relaxed it. r²SCAN in VASP at 420 eV (PAW, Γ point, dipole correction) then relaxed it for up to 12 steps, towards 0.12 eV/Å. Atoms tagged 0 stayed where the potentials put them, and those tagged 2 moved as one body. A threshold shift is the vacuum step of a blank, which is the same stack with a layer of HfO₂, less this stack's. The learned potential is poor for open 4f shells, so it melted Y in place of Gd, and only the DFT relaxation tells the two apart. There Gd is trivalent, with its 4f electrons held in the core, so their levels are left out of the gap. Our DFT code has no PAW file of Eu, Gd or Yb with 4f in the core, so VASP calculated these cells. The undoped ones are our DFT code's.", "check_against_measurements": "This method missed its check: for six elements, differences between mean shifts were 0.32 V off, where 0.25 was allowed and predicting no change gives 0.44. That supports a large change's direction, and not its size. The other quantities are unchecked. Measured with Gd alone, in other stacks: about −0.35 V from a cap of unknown dose, though +0.11 V without the gate's silicon overlayer (Caraveo-Frescas et al., Applied Physics Letters, 2012). No measured shift was compared for Zr.", "limits": "There is no silicon channel, gate metal or fixed charge, and the layer was put at the interface by hand. The potentials have no explicit long-range electrostatics. PET-MAD's energies favour large dipoles more than r²SCAN's do, so it probably exaggerates differences between layers. The slab's free faces can set its gap. The melt's height is fixed by an assumed volume for each oxide, which the added thickness mostly repeats.", "note": "This is one small glass. Its step scatters from glass to glass by 0.6 to 1.2 V, depending on the layer, so only the mean of many is a prediction. A state's shares are of its weight inside VASP's PAW spheres, and another division would give other shares.", "zero_of_the_shifts": "The blank only adds HfO₂ to HfO₂, which should shift nothing, yet its vacuum step lies 0.26 ± 0.05 V from that of the stack with no layer, for an unknown cause. So the zero of these shifts is unsure by about that much, and those from the blank were mostly more negative than the measured ones. This layer's mean shift is negative from the blank and positive from the stack with no layer, so the calculation doesn't show which way it moves a threshold.", "threshold_shift_of_all_cells_V": {"mean": -0.244, "standard_error": 0.07, "cells": 128, "mean_from_the_stack_with_no_layer": 0.021}, "r2SCAN": {"vacuum_step_hafnia_less_silica_eV": -0.649, "slab_gap_eV": 4.115, "highest_filled_state_shares": {"Si": 0.0, "O": 0.95, "Hf": 0.01, "Gd": 0.04, "Zr": 0.0}, "lowest_empty_state_shares": {"Si": 0.0, "O": 0.15, "Hf": 0.66, "Gd": 0.2, "Zr": 0.0}, "threshold_shift_V": 0.253, "largest_force_left_eV_per_angstrom": 0.164, "dopants": {"Gd": {"effective_coordination_number": 5.34, "oxygen_bond_angstrom": 2.287, "share_of_its_oxygens_on_Si": 0.33, "share_of_its_oxygens_on_Hf": 0.63}, "Zr": {"effective_coordination_number": 5.43, "oxygen_bond_angstrom": 2.087, "share_of_its_oxygens_on_Si": 0.58, "share_of_its_oxygens_on_Hf": 0.33}}, "Si_O_Si_bridges": 42, "oxygens_on_one_Si": 12, "O_O_bonds": 0}, "structure_from_the_learned_potentials": {"cell_angstrom": [10.5, 10.5, 30.0], "elements": "Si O O Si Si Si Si O O Si Si O Si O O O O O O Si O O Si O O O O Si O Si O Si O O O O O O Si O O O Si O Si O Si Si O Si O Si Si O O Si O O O O O O O Si O Si O O O O O O O O O O Hf O O O O O O Hf Hf O Hf Hf Hf Hf O Hf O O Hf Hf Hf O O O O O O Hf Hf O O O O O O O Hf O O Hf O O O O O Hf O Hf O O O O O O O Hf O Hf O Hf Hf O O O Hf O Hf Hf O O Gd Gd Gd Zr O O O O O O O O Gd O Gd Zr O O Gd", "tags": "111001111100101010001101100110101000101010111000011100101001101101110101111211211211111112111211211121221121112122111221211122121221121121112211111111111111111111111", "positions_angstrom": [[9.976, 10.407, 14.118], [4.839, 5.158, 10.369], [6.215, 7.021, 11.812], [3.596, 3.694, 6.61], [5.059, 10.08, 8.43], [8.605, 2.664, 11.893], [5.272, 5.676, 11.881], [10.195, 10.04, 12.546], [5.929, 0.357, 15.54], [1.766, 7.496, 11.466], [6.963, 6.134, 8.197], [6.933, 4.547, 8.488], [9.88, 9.444, 11.032], [4.485, 0.013, 5.219], [7.556, 1.483, 12.147], [4.47, 0.942, 7.733], [2.136, 2.488, 12.84], [0.477, 1.61, 7.877], [4.698, 9.013, 7.282], [1.615, 8.083, 7.068], [8.531, 3.724, 13.158], [10.275, 5.816, 9.321], [4.222, 6.594, 6.562], [0.667, 4.521, 11.52], [8.285, 3.557, 10.595], [10.227, 4.294, 7.219], [6.672, 10.283, 8.596], [4.084, 9.664, 11.397], [0.429, 9.407, 15.11], [5.058, 1.201, 6.216], [10.161, 2.222, 11.961], [3.952, 9.093, 5.818], [9.984, 10.461, 9.746], [4.401, 7.62, 5.282], [2.312, 8.982, 5.859], [0.42, 6.954, 6.996], [6.096, 4.374, 12.477], [8.428, 6.353, 7.494], [4.522, 3.685, 9.727], [5.656, 6.439, 7.305], [3.155, 8.37, 11.775], [4.059, 3.789, 8.157], [3.469, 1.965, 12.086], [3.539, 2.94, 10.789], [7.275, 3.266, 9.377], [4.502, 2.638, 5.766], [7.608, 0.792, 7.697], [0.862, 3.185, 7.694], [8.03, 2.126, 8.569], [7.65, 7.295, 11.024], [1.348, 7.033, 12.944], [1.022, 5.086, 10.041], [9.959, 5.845, 7.735], [2.048, 3.235, 6.594], [0.603, 8.394, 10.786], [10.395, 0.1, 8.13], [7.112, 7.06, 9.5], [1.39, 3.783, 9.12], [3.802, 5.15, 5.961], [4.493, 9.595, 9.844], [4.098, 5.932, 12.911], [8.996, 0.065, 7.268], [0.493, 4.018, 13.937], [7.049, 4.113, 13.731], [0.916, 9.347, 7.869], [0.771, 3.257, 12.529], [5.83, 2.72, 9.834], [5.302, 9.745, 12.474], [6.688, 1.162, 6.381], [2.077, 6.281, 10.4], [2.917, 7.122, 7.477], [8.721, 6.336, 11.698], [3.56, 10.173, 20.784], [3.962, 4.833, 19.956], [1.196, 1.019, 20.477], [6.485, 0.334, 24.781], [6.703, 6.173, 16.345], [9.079, 10.382, 20.1], [8.415, 6.11, 23.141], [9.866, 3.43, 16.463], [3.657, 9.352, 15.633], [9.679, 4.069, 22.399], [4.078, 2.498, 17.901], [7.99, 1.328, 18.954], [0.327, 7.42, 16.509], [5.956, 6.165, 21.936], [10.485, 9.971, 18.673], [4.95, 6.596, 20.182], [10.443, 2.42, 21.347], [5.012, 5.91, 23.65], [8.803, 7.692, 20.967], [5.284, 2.405, 21.922], [3.748, 7.154, 18.612], [3.325, 9.501, 23.609], [5.511, 10.247, 20.001], [10.05, 5.986, 21.807], [7.351, 7.688, 22.434], [3.635, 2.355, 20.708], [6.665, 10.35, 18.379], [4.238, 9.722, 18.383], [6.397, 4.911, 24.624], [9.339, 2.768, 19.634], [0.117, 7.611, 22.904], [5.245, 9.952, 23.59], [2.75, 8.693, 19.466], [0.837, 8.801, 20.195], [7.159, 2.776, 22.691], [6.134, 8.422, 20.62], [6.546, 5.767, 19.33], [3.303, 7.575, 21.198], [1.737, 2.573, 22.525], [0.784, 5.925, 17.773], [2.489, 0.645, 22.353], [5.81, 7.98, 23.761], [5.301, 4.839, 16.824], [8.229, 7.016, 18.966], [7.278, 2.627, 17.597], [6.13, 0.366, 21.973], [4.371, 4.197, 22.627], [6.842, 7.824, 17.589], [3.258, 6.641, 24.152], [2.658, 4.167, 21.522], [2.936, 4.094, 15.493], [5.486, 9.27, 16.76], [8.293, 9.367, 23.052], [9.637, 0.902, 22.496], [1.553, 3.509, 17.654], [8.649, 2.497, 24.73], [9.249, 0.658, 17.525], [1.585, 5.736, 22.118], [4.205, 1.387, 23.177], [10.127, 4.353, 18.29], [6.652, 2.789, 14.618], [7.927, 1.026, 23.611], [9.567, 5.61, 19.874], [9.946, 9.399, 21.788], [8.051, 4.153, 23.826], [8.474, 5.612, 17.523], [1.241, 3.677, 20.103], [6.23, 1.914, 20.07], [2.208, 7.769, 22.908], [1.203, 9.7, 22.657], [2.022, 10.234, 16.134], [2.38, 2.201, 18.992], [9.55, 6.932, 15.183], [8.371, 8.792, 11.067], [2.926, 5.448, 17.248], [3.48, 7.486, 14.176], [5.726, 3.71, 18.716], [1.232, 2.996, 15.574], [9.561, 8.28, 18.01], [3.152, 0.469, 11.566], [5.429, 7.537, 15.534], [2.158, 6.88, 15.768], [1.508, 0.752, 17.884], [7.32, 5.406, 14.62], [0.016, 1.344, 14.746], [8.362, 0.042, 14.391], [8.458, 1.89, 15.857], [4.655, 1.876, 13.2], [4.541, 2.641, 15.665], [6.346, 0.621, 13.51], [1.568, 8.84, 17.662], [2.66, 1.501, 15.536], [9.913, 5.935, 13.374]]}, "structure_after_r2SCAN": {"cell_angstrom": [10.5, 10.5, 30.0], "elements": "Si O O Si Si Si Si O O Si Si O Si O O O O O O Si O O Si O O O O Si O Si O Si O O O O O O Si O O O Si O Si O Si Si O Si O Si Si O O Si O O O O O O O Si O Si O O O O O O O O O O Hf O O O O O O Hf Hf O Hf Hf Hf Hf O Hf O O Hf Hf Hf O O O O O O Hf Hf O O O O O O O Hf O O Hf O O O O O Hf O Hf O O O O O O O Hf O Hf O Hf Hf O O O Hf O Hf Hf O O Gd Gd Gd Zr O O O O O O O O Gd O Gd Zr O O Gd", "tags": "111001111100101010001101100110101000101010111000011100101001101101110101111211211211111112111211211121221121112122111221211122121221121121112211111111111111111111111", "positions_angstrom": [[9.672, 10.38, 14.094], [4.713, 5.222, 10.302], [6.049, 7.082, 11.761], [3.596, 3.694, 6.61], [5.059, 10.08, 8.43], [8.339, 2.646, 11.943], [5.081, 5.757, 11.824], [9.987, 10.027, 12.533], [5.548, 0.327, 15.513], [1.56, 7.486, 11.424], [6.963, 6.134, 8.197], [6.933, 4.547, 8.488], [9.718, 9.456, 11.0], [4.485, 0.013, 5.219], [7.253, 1.494, 12.138], [4.47, 0.942, 7.733], [1.897, 2.411, 12.721], [0.477, 1.61, 7.877], [4.698, 9.013, 7.282], [1.615, 8.083, 7.068], [8.239, 3.698, 13.224], [10.199, 5.778, 9.327], [4.222, 6.594, 6.562], [0.486, 4.441, 11.492], [8.153, 3.561, 10.638], [10.227, 4.294, 7.219], [6.672, 10.283, 8.596], [3.895, 9.65, 11.326], [0.03, 9.317, 15.079], [5.058, 1.201, 6.216], [9.88, 2.164, 12.04], [3.952, 9.093, 5.818], [9.931, 10.48, 9.734], [4.401, 7.62, 5.282], [2.312, 8.982, 5.859], [0.42, 6.954, 6.996], [5.864, 4.416, 12.388], [8.428, 6.353, 7.494], [4.462, 3.714, 9.728], [5.656, 6.439, 7.305], [2.91, 8.402, 11.693], [4.059, 3.789, 8.157], [3.261, 1.954, 11.996], [3.451, 2.991, 10.774], [7.222, 3.254, 9.366], [4.502, 2.638, 5.766], [7.608, 0.792, 7.697], [0.862, 3.185, 7.694], [8.03, 2.126, 8.569], [7.497, 7.342, 11.013], [1.102, 7.033, 12.9], [0.931, 5.037, 10.058], [9.959, 5.845, 7.735], [2.048, 3.235, 6.594], [0.388, 8.355, 10.739], [10.395, 0.1, 8.13], [7.047, 7.075, 9.479], [1.39, 3.783, 9.12], [3.802, 5.15, 5.961], [4.457, 9.568, 9.822], [3.903, 6.043, 12.845], [8.996, 0.065, 7.268], [0.243, 3.93, 13.922], [6.721, 4.122, 13.695], [0.916, 9.347, 7.869], [0.535, 3.19, 12.511], [5.764, 2.734, 9.816], [5.038, 9.725, 12.476], [6.688, 1.162, 6.381], [1.95, 6.249, 10.425], [2.917, 7.122, 7.477], [8.552, 6.392, 11.725], [2.916, 10.339, 20.704], [3.327, 5.011, 19.884], [0.569, 1.168, 20.412], [5.825, 0.47, 24.705], [6.282, 6.28, 16.254], [8.5, 10.506, 20.023], [7.755, 6.246, 23.065], [9.468, 3.523, 16.44], [3.159, 9.396, 15.642], [9.019, 4.206, 22.324], [3.561, 2.699, 17.961], [7.39, 1.398, 18.854], [-0.126, 7.512, 16.5], [5.308, 6.294, 21.89], [9.922, 10.081, 18.614], [4.348, 6.752, 20.153], [9.79, 2.555, 21.283], [4.353, 6.046, 23.575], [8.149, 7.818, 20.899], [4.631, 2.538, 21.87], [3.245, 7.358, 18.55], [2.665, 9.637, 23.533], [4.887, 10.403, 19.945], [9.396, 6.12, 21.77], [6.692, 7.824, 22.359], [3.0, 2.509, 20.681], [6.084, 10.411, 18.361], [3.65, 9.894, 18.332], [5.737, 5.047, 24.549], [8.689, 2.889, 19.555], [-0.543, 7.747, 22.829], [4.585, 10.088, 23.515], [2.172, 8.84, 19.416], [0.247, 8.944, 20.138], [6.499, 2.912, 22.616], [5.439, 8.585, 20.621], [6.001, 5.972, 19.381], [2.672, 7.716, 21.141], [1.077, 2.709, 22.45], [0.278, 6.042, 17.805], [1.829, 0.781, 22.278], [5.151, 8.116, 23.685], [4.888, 4.987, 16.794], [7.71, 7.112, 18.911], [6.661, 2.637, 17.45], [5.47, 0.501, 21.898], [3.711, 4.333, 22.552], [6.347, 7.905, 17.555], [2.598, 6.777, 24.077], [2.005, 4.312, 21.455], [2.557, 4.145, 15.512], [4.977, 9.329, 16.741], [7.634, 9.503, 22.976], [8.978, 1.038, 22.42], [1.087, 3.643, 17.667], [7.99, 2.633, 24.654], [8.68, 0.726, 17.481], [0.926, 5.872, 22.043], [3.545, 1.523, 23.102], [9.637, 4.46, 18.285], [6.279, 2.802, 14.555], [7.267, 1.162, 23.536], [9.032, 5.733, 19.832], [9.294, 9.534, 21.727], [7.391, 4.289, 23.75], [7.912, 5.638, 17.531], [0.608, 3.783, 20.034], [5.653, 2.012, 20.013], [1.548, 7.905, 22.833], [0.544, 9.836, 22.581], [1.533, 10.342, 16.084], [1.83, 2.296, 18.963], [9.102, 6.929, 15.207], [8.199, 8.844, 11.014], [2.47, 5.511, 17.311], [3.075, 7.504, 14.186], [5.308, 3.901, 18.715], [0.907, 3.022, 15.641], [9.05, 8.365, 17.955], [2.984, 0.481, 11.389], [5.028, 7.65, 15.459], [1.666, 6.904, 15.769], [0.927, 0.907, 17.794], [6.908, 5.409, 14.603], [-0.174, 1.234, 14.828], [8.072, 0.084, 14.335], [8.086, 1.989, 15.781], [4.375, 1.844, 13.162], [4.235, 2.704, 15.749], [6.026, 0.619, 13.504], [1.037, 8.992, 17.619], [2.361, 1.559, 15.597], [9.685, 5.908, 13.431]]}, "run_times": ["melt and quench of 2 cells with the learned potential PET-MAD, 64 runs (165 atoms): 2,067 to 12,737 s each on 4 vCPUs (AMD EPYC, Intel Xeon).", "r²SCAN relaxation in VASP, 128 runs (165 atoms): 1,001 to 4,158 s each on 16 vCPUs (AMD EPYC, Intel Xeon).", "HSE06 single point in VASP, 4 runs (165 atoms): 1,374 to 1,859 s each on 16 vCPUs (AMD EPYC, Intel Xeon)."]}